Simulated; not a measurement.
{"title": "Ga dissolved in Nb₄N₃", "series": ["Ga in conducting nitrides, between the sites", "Ga in conducting nitrides, on a metal's site", "Ga in conducting nitrides, on a non-metal's site", "Guests in Nb₄N₃, between the sites", "Guests in Nb₄N₃, on the N site", "Guests in Nb₄N₃, on the Nb site"], "method": "Plane-wave PAW DFT in our DFT code, in a neutral periodic cell of the ideal crystal, of fixed size, at 0 K, with no zero-point energy or spin–orbit coupling. The learned potential PET-OMat-S 1.0 proposed starting structures, and gives none of the values. r²SCAN relaxed them with quicker settings: a 2×2×2 k-mesh, a smearing of 0.2 eV, coarser grids, larger cores for a host's late metals, and plane waves that fade out around 390 eV. r²SCAN's energies are single points at those structures, on a 6×6×6 mesh (interpolated from a coarser one) with that cutoff at 510 eV and a search for lower electronic and magnetic states, and are extrapolated from a smearing of 0.1 eV to none. PBEsol, RPBE and optB86b-vdW gave single points on the coarse mesh, with spin only where r²SCAN has moments and with those structures stretched to each one's own lattice, and take r²SCAN's correction for the mesh.", "definitions": "A solution energy is that of putting one guest atom in the crystal, and is positive where that costs energy. The guest comes from orthorhombic (α) Ga. A removed host atom goes to a reservoir at either of two limits. Each is where the host meets that pure element (body-centred cubic Nb; N₂ gas) or, if that comes first, where the other element's vacancies cost nothing. Each method has its own limits, which are named as in r²SCAN. These are outer bounds, which ignore antisites, the host's other compounds and any that the guest would form. A relaxation volume is by how much the defect would swell the crystal at a fixed shape (which the bulk modulus also assumes), from the cell's pressure. The strain energy is roughly what that swelling would take off the solution energy, and hasn't been taken off. A route's highest saddle includes the making of any vacancy, and so is its activation energy in equilibrium, along its easiest direction. Routes and sites that aren't listed aren't compared, and may be lower.", "known_errors": "These solution energies haven't been checked against measurements. Interstitials' barriers in compounds haven't been checked against measurements. In compounds, activation energies were on average 51% off the measured ones, and 9 of 10 were too high. That misses our mark for the values. In tests, a final mesh 1.6 times as dense moved 9 solution energies by 0.03 eV on average (0.9% of their size, and 0.06 eV at most). Cells of twice the size moved 15 solution energies by 0.05 eV on average (1.4% of their size, and 0.19 eV at most). VASP in our DFT code's place moved 9 solution energies by 0.01 eV on average (0.3% of their size, and 0.03 eV at most).", "host": {"name": "Nb₄N₃", "structure": "Nb₄N₃ type, which is rock salt with ordered vacancies on a quarter of the nitrogen sites", "space_group": "I4/mmm (139)", "r²SCAN lattice constants, Å": [4.396, 4.396, 8.615], "r²SCAN bulk modulus, GPa": 299, "supercell": "112 sites, at least 12.31 Å from their images", "formation energy, eV per atom": {"r²SCAN": -1.13, "PBEsol": -1.17, "RPBE": -0.84, "optB86b-vdW": -1.16}, "r²SCAN mean Bader charges, e": {"Nb": 1.36, "N": -1.82}, "r²SCAN chemical potentials, in eV from the pure elements'": {"Nb-rich (where N vacancies cost nothing)": {"Nb": -0.1, "N": -2.51}, "N-rich (where Nb vacancies cost nothing)": {"Nb": -1.73, "N": -0.34}}}, "sites": {"on the Nb site": {"solution energy, eV": {"against pure Nb": {"r²SCAN": 2.69, "PBEsol": 2.75, "RPBE": 2.53, "optB86b-vdW": 2.68}, "Nb-rich (where N vacancies cost nothing)": {"r²SCAN": 2.59, "PBEsol": 2.73, "RPBE": 2.46, "optB86b-vdW": 2.67}, "N-rich (where Nb vacancies cost nothing)": {"r²SCAN": 0.96, "PBEsol": 0.7, "RPBE": 1.09, "optB86b-vdW": 0.66}}, "agreement": "r²SCAN, PBEsol, RPBE and optB86b-vdW put its value against pure Nb from 2.53 to 2.75 eV, a spread of 8% of r²SCAN's value.", "in r²SCAN": {"guest's nearest atoms' distances, Å": {"N": [2.25, 2.25, 2.25, 2.25, 2.87], "Nb": [2.7, 2.7, 2.71, 2.71]}, "guest's Bader charge, e": 0.78, "guest's Bader volume, Å³": 11.3, "guest's moment, μB": 0.0, "relaxation volume, Å³": -0.7, "those distances in the perfect crystal, Å": {"N": [2.2, 2.2, 2.2, 2.2, 2.23]}, "guest's distance from the site, Å": 0.59, "largest move of a host atom, Å": 0.06, "strain energy of the fixed cell, eV": 0.0, "atoms around the guest (x y z from it, Å)": "N 0.00 -2.14 0.68; N -2.14 0.00 0.68; N 2.14 0.00 0.68; N 0.00 2.14 0.68; Nb -2.25 0.00 -1.51; Nb 0.00 -2.25 -1.51; Nb 0.00 2.25 -1.50; Nb 2.25 0.00 -1.50; N 0.00 0.00 2.87; Nb -2.20 -2.20 0.75; Nb 2.20 -2.20 0.75; Nb 2.20 2.20 0.75; Nb -2.20 2.20 0.75; N -2.20 -2.20 -1.49; N 2.20 -2.20 -1.49; N -2.20 2.20 -1.49; N 2.20 2.20 -1.49", "each Wyckoff site's energy over the lowest, with the quicker settings, eV": [["4c", 0.37], ["4e", 0.0]]}}, "on the N site": {"solution energy, eV": {"against pure N": {"r²SCAN": 6.37, "PBEsol": 6.49, "RPBE": 5.73, "optB86b-vdW": 6.41}, "Nb-rich (where N vacancies cost nothing)": {"r²SCAN": 3.86, "PBEsol": 3.78, "RPBE": 3.88, "optB86b-vdW": 3.73}, "N-rich (where Nb vacancies cost nothing)": {"r²SCAN": 6.03, "PBEsol": 6.49, "RPBE": 5.7, "optB86b-vdW": 6.41}}, "agreement": "r²SCAN, PBEsol, RPBE and optB86b-vdW put its value against pure N from 5.73 to 6.49 eV, a spread of 12% of r²SCAN's value.", "in r²SCAN": {"guest's nearest atoms' distances, Å": {"Nb": [2.41, 2.41, 2.41, 2.41, 2.41, 2.41], "N": [3.12, 3.12, 3.12, 3.12, 3.12, 3.12, 3.12, 3.12]}, "guest's Bader charge, e": -1.11, "guest's Bader volume, Å³": 15.6, "guest's moment, μB": 0.0, "relaxation volume, Å³": 13.3, "those distances in the perfect crystal, Å": {"Nb": [2.2, 2.2, 2.2, 2.2, 2.23, 2.23]}, "guest's distance from the site, Å": 0.0, "largest move of a host atom, Å": 0.21, "strain energy of the fixed cell, eV": 0.12, "atoms around the guest (x y z from it, Å)": "Nb 0.00 0.00 -2.41; Nb 0.00 0.00 2.41; Nb 0.00 -2.41 0.00; Nb -2.41 0.00 0.00; Nb 0.00 2.41 0.00; Nb 2.41 0.00 0.00; N -2.22 0.00 -2.18; N 0.00 2.22 -2.18; N 0.00 2.22 2.19; N -2.22 0.00 2.19; N 2.22 0.00 -2.19; N 0.00 -2.22 -2.19; N 0.00 -2.22 2.19; N 2.22 0.00 2.19", "each Wyckoff site's energy over the lowest, with the quicker settings, eV": [["2a", 0.0], ["4d", 0.85]]}}, "added, as an interstitial": {"solution energy, eV": {"r²SCAN": 3.89, "PBEsol": 3.56, "RPBE": 3.8, "optB86b-vdW": 3.57}, "agreement": "r²SCAN, PBEsol, RPBE and optB86b-vdW put it from 3.56 to 3.89 eV, a spread of 8% of r²SCAN's value.", "in r²SCAN": {"form": "The guest lies off the sites, 2.08 Å from the nearest.", "guest's nearest atoms' distances, Å": {"Nb": [2.37, 2.37, 2.41, 2.41, 2.41, 2.41]}, "guest's Bader charge, e": -0.85, "guest's Bader volume, Å³": 14.5, "guest's moment, μB": 0.0, "relaxation volume, Å³": 14.0, "atoms around the guest (x y z from it, Å)": "Nb -0.01 -0.01 -2.37; Nb 0.00 0.01 2.37; Nb 2.41 0.00 0.00; Nb 0.00 2.41 0.00; Nb 0.00 -2.41 0.00; Nb -2.41 0.00 0.00; N 2.22 0.00 2.17; N 0.00 2.22 -2.17; N 2.22 0.00 -2.17; N 0.00 2.22 2.17; N -2.22 0.00 2.17; N 0.00 -2.22 2.17; N 0.00 -2.22 -2.17; N -2.22 0.00 -2.17; N 2.21 2.21 0.00; N 2.21 -2.21 0.00; N -2.21 2.21 0.00; N -2.21 -2.21 0.00", "strain energy of the fixed cell, eV": 0.14}}}, "compared": {"Nb-rich (where N vacancies cost nothing)": {"lowest of these sites": {"r²SCAN": "Nb site", "PBEsol": "Nb site", "RPBE": "Nb site", "optB86b-vdW": "Nb site"}, "each route's highest saddle over the guest on its lowest site, eV": {"as an interstitial": {"r²SCAN": 4.75, "PBEsol": 4.65, "RPBE": 4.76, "optB86b-vdW": 4.58}, "by Nb vacancies": {"r²SCAN": 4.93, "PBEsol": 5.41, "RPBE": 4.38, "optB86b-vdW": 5.22}}, "lowest of these routes": {"r²SCAN": "as an interstitial", "PBEsol": "as an interstitial", "RPBE": "by Nb vacancies", "optB86b-vdW": "as an interstitial"}}, "N-rich (where Nb vacancies cost nothing)": {"lowest of these sites": {"r²SCAN": "Nb site", "PBEsol": "Nb site", "RPBE": "Nb site", "optB86b-vdW": "Nb site"}, "each route's highest saddle over the guest on its lowest site, or in a pair with a vacancy where that lies lower, eV": {"as an interstitial": {"r²SCAN": 6.68, "PBEsol": 6.93, "RPBE": 6.49, "optB86b-vdW": 6.94}, "by Nb vacancies": {"r²SCAN": 3.6, "PBEsol": 3.62, "RPBE": 3.37, "optB86b-vdW": 3.56}}, "such a pair's depth under the lowest site, with its vacancy paid for and with no clusters, eV": {"on Nb sites": {"r²SCAN": 0.3, "PBEsol": 0.25, "RPBE": 0.37, "optB86b-vdW": 0.35}}, "lowest of these routes": {"r²SCAN": "by Nb vacancies", "PBEsol": "by Nb vacancies", "RPBE": "by Nb vacancies", "optB86b-vdW": "by Nb vacancies"}}}, "run_times": ["r²SCAN relaxation of the perfect supercell, in our DFT code (112 atoms): 61 s on 16 vCPUs (AMD EPYC).", "r²SCAN single points at the full cutoff, on the fine mesh with a search for lower electronic states, and on the coarse mesh, in our DFT code (112 atoms): 877 s on 16 vCPUs (AMD EPYC).", "single points in PBEsol, RPBE, optB86b-vdW, in our DFT code (112 atoms): 143 s on 8 vCPUs (AMD EPYC).", "relaxations of a reference crystal or molecule in each functional, in our DFT code, 8 runs (1 to 8 atoms): 7 to 106 s each on 8 vCPUs (AMD EPYC).", "a search for single sites' forms with the learned potential PET-OMat-S 1.0, which only proposes structures, 2 runs (112 atoms): 162 to 247 s each on 4 vCPUs (AMD EPYC).", "r²SCAN relaxations of one site, in our DFT code, 2 runs (112 atoms): 203 to 228 s each on 8 vCPUs (AMD EPYC 9755).", "r²SCAN single points at the full cutoff, on the fine mesh with a search for lower electronic states, and on the coarse mesh, in our DFT code, 5 runs (112 to 113 atoms): 42 to 54 s each on one H100.", "single points in PBEsol, RPBE, optB86b-vdW, in our DFT code, 3 runs (112 to 113 atoms): 13 to 25 s each on one H100.", "a search for forms and paths with the learned potential PET-OMat-S 1.0, which only proposes structures, 2 runs (113 atoms): 1,031 to 1,447 s each on 8 vCPUs (AMD EPYC, Intel Xeon).", "a stretch of the search for the lowest path, which is many r²SCAN relaxations and elastic bands, in our DFT code, 3 runs (113 atoms): 312 to 591 s each on one H100.", "a search for forms and paths with the learned potential PET-MAD-S 1.6, which only proposes structures (113 atoms): 6,819 s on 8 vCPUs (AMD EPYC)."]}